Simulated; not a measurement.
{"title": "A matched pair for the selective deposition of Mo: Mo(CO)₆, with PhNMe₂ as the inhibitor, on W(110) and on Si₃N₄", "precursor": "Mo(CO)₆ [hexacarbonylmolybdenum]", "inhibitor": "PhNMe₂ [N,N-dimethylaniline]", "co-reactant": "H₂ [hydrogen]", "series": ["Selective deposition: each precursor, after PhNMe₂ [N,N-dimethylaniline], on two surfaces. The first is bare W(110), and the second is amorphous Si₃N₄ with 4.3 NH₂ and 4.3 NH per nm²", "Selective deposition: Mo(CO)₆ [hexacarbonylmolybdenum], after each inhibitor, on two surfaces. The first is bare W(110), and the second is amorphous Si₃N₄ with 4.3 NH₂ and 4.3 NH per nm²"], "method": "Plane-wave PAW DFT, on periodic slabs. Learned potentials quenched any glass and proposed the poses and paths, and r²SCAN+rVV10 refined the lowest, so it gives the structures, bond lengths and charges. The other functionals' energies are single points on those structures, with hybrids only where the slab has a gap. A lower pose or path may exist, and only a few sorts of first reaction were searched. On a layer those were up to three sorts at what is left of the surface, and one attack on the inhibitor.", "known_errors": "Such calculations failed our test of whether they predict a measured selectivity. A kinetic rule, which we fixed beforehand, turned their energies into a call of growth on one surface, on the other, or with no selectivity. It was right for 22 of 50 published cases (44%), where always saying “no selectivity” is right for 25. Of the 25 selective cases it got 6 and had 3 backwards, and it called 9 of the other 25 selective. Where all the functionals agreed it was right for 19 of 38. On 24 further cases it got 11, as does that same guess. This tests the slabs, the energies and that rule together, and says nothing of any one energy's accuracy. The simpler comparisons of rates that are given here weren't tested themselves, and neither they nor the methods' agreement should be read as a forecast of whether or where a film grows. Each surface is one small, ideal patch, which is taken to stay as it is. A rate is that of the most reactive site that was found, however scarce, so a face with few such sites can seem as reactive as one with many. Steps, grain boundaries, dirt, later reactions, the precursor's decomposition in the gas and the growth of nuclei are left out, so a ratio of first steps' rates isn't a film's selectivity. This method's transition states missed our check against measurements: r²SCAN+rVV10 put 18 of 19, mostly of small molecules on silicon and metals, lower against the gas than experiments do, and was off by 0.38 eV on average (76% of their mean size, or 3.7 decades in a rate at 250 °C), and rev-vdW-DF2 by 0.30 eV (59%). A second check judged r²SCAN+rVV10's mean errors by pass marks that we fixed beforehand. Its measurements are mostly of small molecules, and its desorptions mostly of weakly bound ones, near 200 K. The 55 free-energy barriers to desorption from metals were 22% off, mostly too high, which passes, but is no better than guessing one value for all (rev-vdW-DF2 was 30% off, mostly too low, and misses). Without Au and Ag r²SCAN+rVV10's error is 32%, which would miss. The 31 on bare oxides and graphite were 18% off, which passes (rev-vdW-DF2 was 29% off, and misses). The 20 prefactors of desorption were 1.5 decades off, mostly too high, which only just passes, but is no better than guessing one value for all. The 16 free-energy barriers to a first reaction on metals were 26% off, mostly too low, which misses (rev-vdW-DF2 was 26% off, mostly too low, and misses). The 14 free-energy barriers to a layer's decomposition on metals were 51% off, mostly too high, which misses, and is no better than guessing one value for all (rev-vdW-DF2 was 50% off, and misses). The worst was four times too high, in a perfect layer that left its fragments no free site, and 3 more layers gave no value. The 10 chances that a precursor reacts at a collision were 4.2 decades off, too high in 8, which misses, and is no better than guessing one value for all (rev-vdW-DF2 was 4.0 decades off, too high in 8, and misses). About half of those references are our estimates from the dose that saturates a face, whereas the calculation is for its best site. The 12 chances that H₂ or CH₄ reacts at a collision with a metal were 1.6 decades off, too high in 12, which passes (rev-vdW-DF2 was 1.0 decades off, too high in 10, and passes). The 43 full layers' densities were 27% off, which misses. On metals the outcome was right for 42 of 43 molecules that react on heating, and 18 of 27 that leave whole, which misses. Another 5 of its slowest cases hadn't ended. No rate was checked for a precursor of Mo, Ru or Hf, on a native oxide, or for any precursor on a layer. The Si₃N₄ slab isn't in its lowest form. The values here count from the slab as it was prepared, unless they say otherwise.", "definitions": "Energies are electronic ones, in eV, with no zero-point term. A binding energy, a top and a reaction energy count from the surface and the molecule apart, and are negative where they lie lower. A reaction's top is its highest saddle, or what stands in for one, and its products may lie higher still. Its barrier is that top above the whole molecule's bound state, as it's given. No barrier was searched between that state and the gas or a path's start, so the desorption barrier is taken as the binding's size. A reaction's values are those of the site where its path was followed, and its product may lie lower at another. A table of the fastest reaction's rates takes each method's own fastest at each temperature. But on a layer each reaction's way in from the gas was followed too, and gives the top where it's the harder step. A layer's loss counts from the intact layer, with any co-reactant apart. It's that of one of the better-held molecules, so a weaker one may go sooner, and the last ones later. A method that has no value for it is given r²SCAN+rVV10's in the fates. Those and the uptakes are a freshly dosed layer's, before any co-reactant. A star marks what is bound to the surface, and ·H a molecule or ligand that has taken up a hydrogen.", "rates": {"about": "Rates are by transition-state theory, from each named method's energies on r²SCAN+rVV10's structures, with a value for each temperature. The spread is the range of the methods' logarithms. rev-vdW-DF2 and optB88-vdW are close kin, so their agreement shows little. Gases are ideal, with their translation, rigid rotation, symmetry number and spin. Calculated vibrations are r²SCAN+rVV10's harmonic ones, of the whole molecule and of the surface's light atoms that it engages. A small imaginary one counts as real, and any under 50 cm⁻¹ is raised to that. Estimated vibrations come from a rule of ours, which turns a gas's rigid motions into soft vibrations and is fitted to calculated ones, so their prefactors are only typical ones. On 919 calculated states, most of them outside that fit, it misses the free energy's thermal part by 12% on average (about 13-fold in a rate at 280 °C), and by far more with bulky ligands, so it's shifted to match a like calculated state where there is one. For a bulky precursor that is bonded or reacting on an insulator's layer, that shift instead comes from fits of ours to how tightly its structure is held, made on about 4,000 calculated states. With each face left out in turn, they miss those states' thermal part by 5% on average (about threefold in a rate at 250 °C). They're less sure in the most crowded states, and at a top that is no saddle. On a conductor's layer the same fits are used, and are less sure, since they were made on insulators. They're corrected there by half of their mean miss on the clean face, for that precursor or else for others. Every site is taken to cover 0.2 nm², to match the calculated one, to ignore its neighbours and to trap each molecule that strikes it while it's empty. Desorption follows from that by detailed balance. “At once” marks a constant over kT/h, about 10¹³ s⁻¹, where this theory fails and no spread is given. A reaction's rate is how fast an unreacted site is converted for good, if that were its only reaction. A product can fall back until its by-product leaves, or until a further step uses it up, which is assumed to take a second. Only the time that a site spends unreacted is counted, so a rate can exceed that step's. A reaction with no barrier, whose product lies below the bound molecule, is taken straight from the gas, with no wait as that molecule, so its rate is an upper limit. A layer's group that leaves as a molecule counts as lost only once it's in the gas. An H atom that splits off an arriving molecule on a metal is assumed not to return. The rate includes the wait for a molecule, so it can't exceed the collisions, and methods that all reach that limit may still differ on the barrier. Tunnelling, other conformers and a weakly bound molecule's free gliding are left out, so the spread isn't the whole error. These are single steps on an ideal face, and not rates of growth.", "celsius": [150, 250, 350], "pressures_Pa": {"precursor": 10, "inhibitor": 100, "co-reactant": 100}}, "surfaces": {"W(110)": {"is": "bare W(110)", "work_function_eV": {"r²SCAN+rVV10": 4.99}}, "Si₃N₄": {"is": "amorphous Si₃N₄ with 4.3 NH₂ and 4.3 NH per nm²", "note": "This is one patch of 1.2 nm² of one glass, whose sites differ from each other and from other patches'. Its top has tetrahedra that share an edge, which may be unusually reactive.", "slab's_band_edges_from_the_vacuum_eV": {"r²SCAN+rVV10": {"highest_filled": -4.53, "lowest_empty": -0.76}, "HSE06-D3(BJ)": {"highest_filled": -5.15, "lowest_empty": -0.75}}}}, "precursor_on_the_clean_surfaces": {"W(110)": {"cell": "1.13 nm², 64 atoms before the gas, 3×3 k-points and 540 eV", "doubts": ["Some of these results are doubtful; see the notes after them."], "whole_molecule": {"held_by": "8 bonds between its C and the face's W, 4 bonds between its Mo and the face's W and 4 bonds between its O and the face's W", "shortest_distances_Å": {"its C to the face's W": 2.01, "its Mo to the face's W": 2.74, "its O to the face's W": 2.05}, "its_most_stretched_bond": "Mo–C, by 27%", "bader_charge_of_the_bound_molecule_e": -3.26, "binding_energy_eV": {"r²SCAN+rVV10": -5.52, "rev-vdW-DF2": -4.76, "optB88-vdW": -4.43, "spread": "1.09 eV (20%)"}, "vibrations": "calculated", "desorption": {"log10_prefactor_per_second_at_250_C": 19.9, "log10_rate_constant_per_second": {"r²SCAN+rVV10": [-46.4, -33.7, -25.1], "rev-vdW-DF2": [-37.3, -26.3, -18.9], "optB88-vdW": [-33.3, -23.1, -16.2], "spread": [13.1, 10.6, 8.9]}}}, "fastest_reaction_by_r²SCAN+rVV10_at_250_C": {"equation": "Mo(CO)₆ → Mo(CO)₅* + CO*", "doubts": ["Some of these results are doubtful; see the notes after them."], "sort": "scission of its Mo–CO bond", "lengths_at_its_top_Å": {"Mo–C, parting": 2.58}, "bader_charge_of_the_gas's_atoms_at_its_end_e": -3.26, "barrier_eV": "Its top lies below the bound state that is given.", "top_eV": {"r²SCAN+rVV10": -5.6, "rev-vdW-DF2": -4.84, "optB88-vdW": -4.5, "spread": "1.10 eV (20%)"}, "reaction_energy_eV": {"r²SCAN+rVV10": -6.22, "rev-vdW-DF2": -5.41, "optB88-vdW": -5.06, "spread": "1.16 eV (19%)"}, "vibrations": "calculated and estimated", "notes_on_the_results": {"doubts": ["A constrained structure stands in for its transition state, so its rate is rough.", "Its reaction energy is that of a lower form of the product, to which no way was calculated."]}}, "log10_rate_of_the_fastest_reaction_per_site_per_second": {"r²SCAN+rVV10": [4.2, 4.2, 4.1], "rev-vdW-DF2": [4.2, 4.1, 4.1], "optB88-vdW": [4.2, 4.1, 4.1], "spread": [0.0, 0.1, 0.0]}, "notes_on_the_results": {"doubts": ["The bound molecule has a bond far longer than in the gas (Mo–C, by 27%), so it's only loosely called whole."]}}, "Si₃N₄": {"cell": "1.16 nm², 105 atoms before the gas, 1×1 k-points and 540 eV", "whole_molecule": {"held_by": "1 hydrogen bond between its O and the face's H", "shortest_distances_Å": {"its O to the face's H": 2.25}, "bader_charge_of_the_bound_molecule_e": -0.04, "binding_energy_eV": {"r²SCAN+rVV10": -0.55, "rev-vdW-DF2": -0.41, "optB88-vdW": -0.62, "HSE06-D3(BJ)": -0.67, "ωB97M-V": -0.6, "spread": "0.26 eV (47%)"}, "vibrations": "calculated", "desorption": {"log10_prefactor_per_second_at_250_C": 16.8, "log10_rate_constant_per_second": {"r²SCAN+rVV10": [11.6, 12.6, "at once"], "rev-vdW-DF2": ["at once", "at once", "at once"], "optB88-vdW": [10.7, 11.9, 12.7], "HSE06-D3(BJ)": [10.1, 11.4, 12.3], "ωB97M-V": [10.9, 12.1, 12.8]}}}, "fastest_reaction_by_r²SCAN+rVV10_at_250_C": {"equation": "Mo(CO)₆ → Mo(CO)₅* + CO", "sort": "loss of its CO to the gas", "lengths_at_its_top_Å": {"Mo–C, parting": 2.66, "Mo–N, forming": 2.89}, "barrier_eV": {"r²SCAN+rVV10": 1.09, "rev-vdW-DF2": 1.07, "optB88-vdW": 1.05, "HSE06-D3(BJ)": 1.16, "ωB97M-V": 1.17, "spread": "0.12 eV (11%)"}, "top_eV": {"r²SCAN+rVV10": 0.54, "rev-vdW-DF2": 0.66, "optB88-vdW": 0.43, "HSE06-D3(BJ)": 0.49, "ωB97M-V": 0.57, "spread": "0.23 eV (43%)"}, "reaction_energy_with_the_by_product_in_the_gas_eV": {"r²SCAN+rVV10": -0.04, "rev-vdW-DF2": 0.04, "optB88-vdW": -0.15, "HSE06-D3(BJ)": -0.2, "ωB97M-V": -0.19, "spread": "0.24 eV"}, "desorption_barrier_of_the_by_product_eV": {"r²SCAN+rVV10": 0.32, "rev-vdW-DF2": 0.29, "optB88-vdW": 0.37, "HSE06-D3(BJ)": 0.35, "ωB97M-V": 0.32, "spread": "0.08 eV (25%)"}, "vibrations": "calculated", "log10_prefactor_per_second_at_250_C": 12.6}, "log10_rate_of_the_fastest_reaction_per_site_per_second": {"r²SCAN+rVV10": [-7.6, -6.2, -5.2], "rev-vdW-DF2": [-9.0, -7.4, -6.2], "optB88-vdW": [-6.2, -5.1, -4.3], "HSE06-D3(BJ)": [-6.9, -5.7, -4.8], "ωB97M-V": [-7.9, -6.4, -5.4], "spread": [2.8, 2.3, 1.9]}, "other_reactions": [{"equation": "Mo(CO)₆ → MoC₆O₆(NH₂)*, with what it took from the face in brackets", "doubts": ["Some of these results are doubtful; see the notes after them."], "r²SCAN+rVV10": {"reaction_energy_eV": -0.6}, "notes_on_the_results": {"doubts": ["Its reaction energy is that of a lower form of the product, to which no way was calculated."]}}]}}, "inhibitor_on_the_clean_surfaces": {"W(110)": {"cell": "1.13 nm², 64 atoms before the gas, 3×3 k-points and 510 eV", "whole_molecule": {"held_by": "9 bonds between its C and the face's W and 1 bond between its N and the face's W", "shortest_distances_Å": {"its C to the face's W": 2.19, "its N to the face's W": 2.33}, "its_most_stretched_bond": "N–C, by 6%", "bader_charge_of_the_bound_molecule_e": -1.16, "binding_energy_eV": {"r²SCAN+rVV10": -3.79, "rev-vdW-DF2": -3.26, "optB88-vdW": -2.99, "spread": "0.80 eV (21%)"}, "vibrations": "calculated", "desorption": {"log10_prefactor_per_second_at_250_C": 20.5, "log10_rate_constant_per_second": {"r²SCAN+rVV10": [-25.0, -16.2, -10.4], "rev-vdW-DF2": [-18.7, -11.2, -6.1], "optB88-vdW": [-15.5, -8.6, -3.9], "spread": [9.5, 7.6, 6.5]}}}, "fastest_reaction_by_r²SCAN+rVV10_at_250_C": {"equation": "PhNMe₂ → C₈H₁₀N* + H*, by C–H scission", "sort": "scission of one of its C–H bonds", "lengths_at_its_top_Å": {"C–H, parting": 1.44}, "bader_charge_of_the_gas's_atoms_at_its_end_e": -2.11, "barrier_eV": {"r²SCAN+rVV10": 0.83, "rev-vdW-DF2": 0.8, "optB88-vdW": 0.9, "spread": "0.10 eV (12%)"}, "top_eV": {"r²SCAN+rVV10": -2.96, "rev-vdW-DF2": -2.46, "optB88-vdW": -2.09, "spread": "0.87 eV (29%)"}, "reaction_energy_eV": {"r²SCAN+rVV10": -4.55, "rev-vdW-DF2": -3.88, "optB88-vdW": -3.47, "spread": "1.08 eV (24%)"}, "vibrations": "calculated", "log10_prefactor_per_second_at_250_C": 13.0}, "log10_rate_of_the_fastest_reaction_per_site_per_second": {"r²SCAN+rVV10": [4.8, 5.3, 5.3], "rev-vdW-DF2": [5.0, 5.3, 5.3], "optB88-vdW": [4.0, 5.2, 5.3], "spread": [1.0, 0.1, 0.0]}}, "Si₃N₄": {"cell": "1.16 nm², 105 atoms before the gas, 1×1 k-points and 510 eV", "whole_molecule": {"held_by": "no bond or hydrogen bond, going by distances", "shortest_distances_Å": {"its H to the face's H": 2.02}, "bader_charge_of_the_bound_molecule_e": -0.02, "binding_energy_eV": {"r²SCAN+rVV10": -0.8, "rev-vdW-DF2": -0.71, "optB88-vdW": -0.93, "HSE06-D3(BJ)": -0.9, "ωB97M-V": -0.9, "spread": "0.22 eV (28%)"}, "vibrations": "calculated", "desorption": {"log10_prefactor_per_second_at_250_C": 17.5, "log10_rate_constant_per_second": {"r²SCAN+rVV10": [9.3, 10.9, 11.9], "rev-vdW-DF2": [10.3, 11.7, 12.6], "optB88-vdW": [7.7, 9.6, 10.8], "HSE06-D3(BJ)": [8.1, 9.9, 11.1], "ωB97M-V": [8.1, 9.9, 11.1], "spread": [2.6, 2.1, 1.8]}}}, "reactions": "None was found, of the sorts that are searched."}}, "inhibitor_layers": {"W(110)": {"form": "a layer of C₈H₁₀N from PhNMe₂, held by C–W and N–W bonds (PhNMe₂ → C₈H₁₀N* + ½ H₂)", "doubts": ["Some of these results are doubtful; see the notes after them."], "molecules_in_the_cell": 3, "molecules_per_nm2": 2.0, "height_Å": 4.3, "bonds_to_the_face": {"C–W": {"for_each_molecule": 11.3, "mean_Å": 2.4}, "N–W": {"for_each_molecule": 1.0, "mean_Å": 2.2}}, "share_of_the_face_hidden_from_above": 0.94, "widest_opening_from_above_Å": 1.7, "widest_opening_with_one_missing_Å": 6.1, "energy_of_adding_the_first_eV": {"r²SCAN+rVV10": -3.49, "rev-vdW-DF2": -3.0, "optB88-vdW": -2.69, "spread": "0.80 eV (23%)"}, "loss_by_H₂": {"equation": "C₈H₁₀N* + H₂ → PhNMe₂ + H*", "doubts": ["Some of these results are doubtful; see the notes after them."], "note": "In r²SCAN+rVV10 its top is crossed far faster than this, and the rate is set by the escape of what leaves.", "reaction_energy_with_the_by_product_in_the_gas_eV": {"r²SCAN+rVV10": 2.08, "rev-vdW-DF2": 1.77, "optB88-vdW": 1.5, "spread": "0.58 eV (28%)"}, "vibrations": "calculated", "log10_rate_per_molecule_per_second": {"r²SCAN+rVV10": [-25.1, -16.2, -10.3], "rev-vdW-DF2": [-19.0, -11.3, -6.2], "optB88-vdW": [-15.1, -8.1, -3.6], "spread": [10.0, 8.1, 6.7]}, "notes_on_the_results": {"doubts": ["Its path passes through a minimum at -1.53 eV in r²SCAN+rVV10, and its rate includes the wait there, with another state's vibrations standing in for that minimum's.", "Bonds other than its own changed too, and the energies include that.", "The layer is crowded, in that its weakest molecule gains 0.9 eV less than a lone one in r²SCAN+rVV10. Any one molecule's loss can relieve that, so a fast loss may only thin the layer.", "At the end of the path of C₈H₁₀N* + H₂ → PhNMe₂ + H*, what should leave has one of its H atoms on the metal. So that state isn't the equation's products, and no energy is given for those on the surface."]}}, "notes_on_the_results": {"doubts": ["The program warned of the cell with 4 molecules (density in vacuum)."]}}, "Si₃N₄": {"no_layer": "No layer was built, since by r²SCAN+rVV10 the whole molecule leaves within a second even at 100 °C, and no reaction that was found would leave a lasting product within an hour at 1 kPa and up to 400 °C."}}, "precursor_on_a_full_layer": {"W(110)": {"cell": "1.48 nm², with 141 atoms in the slab and its layer, 2×2 k-points and a cutoff of 540 eV", "not_searched": ["No attack on the inhibitor was searched, since none of the usual sorts suits it and this precursor."], "whole_molecule": {"held_by": "bonding of its O to the face's W", "shortest_distances_Å": {"its O to the face's W": 2.24}, "height_of_its_Mo_above_the_undisturbed_layer's_highest_heavy_atom_Å": 1.9, "bader_charge_of_the_bound_molecule_e": -0.41, "binding_energy_eV": {"r²SCAN+rVV10": -0.55, "rev-vdW-DF2": -0.35, "optB88-vdW": -0.61, "spread": "0.26 eV (47%)"}, "vibrations": "estimated", "desorption": {"log10_prefactor_per_second_at_250_C": 17.8, "log10_rate_constant_per_second": {"r²SCAN+rVV10": [11.6, 12.8, "at once"], "rev-vdW-DF2": ["at once", "at once", "at once"], "optB88-vdW": [10.9, 12.3, "at once"]}}}, "fastest_reaction_by_r²SCAN+rVV10_at_250_C": {"equation": "Mo(CO)₆ → Mo(CO)₅* + CO*", "sort": "scission of its Mo–CO bond", "lengths_at_its_top_Å": {"Mo–C, parting": 2.18}, "barrier_eV": {"r²SCAN+rVV10": 0.46, "rev-vdW-DF2": 0.5, "optB88-vdW": 0.52, "spread": "0.06 eV (13%)"}, "top_eV": {"r²SCAN+rVV10": -0.09, "rev-vdW-DF2": 0.14, "optB88-vdW": -0.09, "spread": "0.23 eV"}, "reaction_energy_eV": {"r²SCAN+rVV10": -2.16, "rev-vdW-DF2": -1.79, "optB88-vdW": -1.99, "spread": "0.37 eV (17%)"}, "vibrations": "estimated", "log10_prefactor_per_second_at_250_C": 12.2}, "log10_rate_of_the_fastest_reaction_per_site_per_second": {"r²SCAN+rVV10": [-0.5, -0.7, -0.9], "rev-vdW-DF2": [-3.3, -3.0, -2.7], "optB88-vdW": [-0.6, -0.8, -0.9], "spread": [2.8, 2.3, 1.8]}}}, "precursor_on_a_layer_with_one_molecule_missing": {"W(110)": {"cell": "1.48 nm², with 122 atoms in the slab and its layer, 2×2 k-points and a cutoff of 540 eV", "doubts": ["Some of these results are doubtful; see the notes after them."], "not_searched": ["No further reaction was searched, since in the learned potential the precursor reacts freely with the face itself."], "whole_molecule": {"held_by": "bonding of its C to the face's W, bonding of its Mo to the face's W and bonding of its O to the face's W", "shortest_distances_Å": {"its C to the face's W": 2.07}, "height_of_its_Mo_above_the_undisturbed_layer's_highest_heavy_atom_Å": -0.8, "bader_charge_of_the_bound_molecule_e": -3.79, "binding_energy_eV": {"r²SCAN+rVV10": -5.28, "rev-vdW-DF2": -4.72, "optB88-vdW": -4.51, "spread": "0.77 eV (15%)"}, "vibrations": "estimated", "desorption": {"log10_prefactor_per_second_at_250_C": 20.1, "log10_rate_constant_per_second": {"r²SCAN+rVV10": [-42.2, -30.2, -22.2], "rev-vdW-DF2": [-35.5, -24.8, -17.6], "optB88-vdW": [-33.0, -22.8, -15.9], "spread": [9.2, 7.4, 6.3]}}}, "fastest_reaction_by_r²SCAN+rVV10_at_250_C": {"equation": "Mo(CO)₆ → its products* (Mo–C parted)", "doubts": ["Some of these results are doubtful; see the notes after them."], "sort": "the reaction of a pose as DFT relaxed it", "reaction_energy_eV": {"r²SCAN+rVV10": -5.45, "rev-vdW-DF2": -4.7, "optB88-vdW": -4.52, "spread": "0.93 eV (17%)"}, "vibrations": "estimated", "notes_on_the_results": {"doubts": ["No barrier was found on the path to its product, so its rate is an upper limit.", "That nothing hinders its way from the gas is the learned potential's finding alone."]}}, "log10_rate_of_the_fastest_reaction_per_site_per_second": {"r²SCAN+rVV10": [4.2, 4.2, 4.1], "rev-vdW-DF2": [4.2, 4.2, 4.1], "optB88-vdW": [4.2, 4.2, 4.1], "spread": [0.0, 0.0, 0.0]}, "notes_on_the_results": {"doubts": ["It counts as whole here, but has taken so much charge from the surface that it has all but reacted."]}}}, "comparison": {"about": "These are calculated steps on ideal slabs, and no forecast of whether or where a film grows, even where the methods agree. A rule that we built on such steps called 22 of 50 published cases of selective deposition rightly (44%), where always saying “no selectivity” gets 25. What follows comes from the same states as the rates above. The precursor's uptake is how often an empty site gains it for at least a second. Where the bound molecule stays that long, every collision is assumed to count, less any that a calculated saddle before that state turns back. Otherwise it's the collisions times the chance of its likeliest reaction that leaves its central atom there. It has a range where a product can fall back or carry that atom off, or where the whole molecule, if it ignored its neighbours, would fill most sites but leaves within a second, as the further step that uses that state up takes a second or no time. Where r²SCAN+rVV10 has a by-product leave within that second, its calculated exit is the further step, and gives no range. By our own criterion the inhibitor stays where a lone molecule takes the layer's form within 100 s at 100 Pa, and then can't return to the gas within a second. A form that loses an H to a metal, or an acidic one to a bare metallic nitride's N or a metal's adsorbed O (whose hop to the metal is assumed), stays instead unless it's over 0.2 eV uphill in free energy, with that H adsorbed or gone as H₂ at 0.1 Pa, and always where we lack the H's energy. The layer is then taken to be complete, unless heat removes one of its molecules, or takes one over the top of a scission on a metal (other than a β hydrogen's), within a second, which may only thin it, and the precursor then has no rate. Nor has it where a form that wouldn't last crosses such a top, or loses one of two fragments other than H, sooner than it returns to the gas. Otherwise, where no form stays the surface is taken to be clean, though a few molecules may still break there, and where only another form does, whose layer wasn't calculated, the precursor has no rate. A layer is full by our own cut-off on what a further molecule gains, and a missing molecule's site is as it was before the inhibitor came. Further bonds, cross-links and reactions of a molecule's leftover ligands are left out, and only a few sorts of loss were searched. A form that has given off a by-product is assumed not to return, though on a hydroxylated oxide it might, by taking a neighbouring OH's proton.", "the_inhibitor's_fate": {"W(110)": {"note": "These leave out its decomposition, which has no calculated rate.", "r²SCAN+rVV10": ["stays unless it decomposes", "stays unless it decomposes", "stays unless it decomposes"], "rev-vdW-DF2": ["stays unless it decomposes", "stays unless it decomposes", "stays unless it decomposes"], "optB88-vdW": ["stays unless it decomposes", "stays unless it decomposes", "stays unless it decomposes"]}, "Si₃N₄": {"r²SCAN+rVV10": ["doesn't stay", "doesn't stay", "doesn't stay"], "rev-vdW-DF2": ["doesn't stay", "doesn't stay", "doesn't stay"], "optB88-vdW": ["doesn't stay", "doesn't stay", "doesn't stay"], "HSE06-D3(BJ)": ["doesn't stay", "doesn't stay", "doesn't stay"], "ωB97M-V": ["doesn't stay", "doesn't stay", "doesn't stay"]}}, "log10_of_the_precursor's_uptake_on_W(110)_over_that_on_Si₃N₄": {"without the inhibitor": {"r²SCAN+rVV10": [11.8, 10.3, 9.3], "rev-vdW-DF2": [13.2, 11.5, 10.3], "optB88-vdW": [10.4, 9.2, 8.4], "spread": [2.8, 2.3, 1.9]}}, "at_250_C": {"the inhibitor": "By r²SCAN+rVV10, on W(110) the inhibitor stays unless it decomposes, and on Si₃N₄ it doesn't stay. On W(110) no rate is given for the layer's loss by heat.", "without the inhibitor": "By r²SCAN+rVV10, on W(110) the precursor binds by 5.5 eV and stays, and is assumed to be taken up at every collision, which is an upper limit, as any barrier on its way in is left out. On W(110) its bound state already has a bond far longer than in the gas, and so is partly reacted. On Si₃N₄ the precursor is taken up by reacting (Mo(CO)₆ → Mo(CO)₅* + CO), at about 10^-6 s⁻¹. Its calculated uptake is at least tenfold faster on W(110) by all 3 methods."}}, "run_times": {"about": "Measured hours of all the calculations that this pair draws on, most of which other records share. A card is a GPU.", "programs": ["dft", "dft", "PET-MAD-S 1.6.0", "simple-dftd3 1.7"], "r²SCAN+rVV10": {"core_hours": 1199.93}, "rev-vdW-DF2": {"core_hours": 137.7}, "optB88-vdW": {"core_hours": 136.93}, "HSE06-D3(BJ)": {"core_hours": 0.03, "card_hours": 0.06}, "ωB97M-V": {"core_hours": 0.08, "card_hours": 0.1}, "searches, and other runs": {"core_hours": 216.63, "card_hours": 0.11}}}